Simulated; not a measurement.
{"formula": "La2Ga2Al", "space_group": "P4/mbm", "property": "relaxed structure and formation energy", "method": {"name": "r²SCAN", "program": "dft", "known_error": "On alloys and other crystals with few anions or none in our tests, it missed measured formation enthalpies by 0.05 eV per atom and volumes by 1.5% on average. Its competing phases and elements may have used any of our builds. Put on one zero, their energies agreed within 0.13 meV per atom in nine of ten, but about one magnetic run in fifty ended in another state."}, "notes": ["A learned potential took the relaxation's first steps, and DFT finished it. No distortion of lower symmetry was looked for, except any that an order of spins or orbitals brings, so the crystal may be unstable against one.", "The hull is built from a list of measured and predicted phases of these elements, in the same method. Most of those were relaxed by a learned potential and then loosely by DFT, which in a few left the potential's cell as it was.", "The states at the Fermi level are averaged over about 0.1 eV.", "The formation energy is relative to double hcp La, α-Ga and fcc Al."], "values": {"formation_energy_eV_per_atom": -0.615, "energy_above_hull_meV_per_atom": 76, "cohesive_energy_eV_per_atom": 4.04, "band_gap_eV": 0.0, "states_at_fermi_level_per_eV_per_atom": 0.77, "unenhanced_sommerfeld_coefficient_mJ_per_K2_per_mol_of_atoms": 1.82, "density_g_per_cm3": 5.86, "volume_Å3_per_atom": 25.2, "magnetic_order": "none", "dimensions_of_bonding": 3, "is_polar": false, "nearest_neighbours_Å": {"Ga–Ga": 2.62, "Ga–Al": 2.86, "La–Ga": 3.14}, "neighbours": {"La": "6 Ga (2 at 3.14 and 4 at 3.26 Å), 5 La (1 at 3.59 and 4 at 3.80 Å) and 4 Al at 3.59 Å", "Ga": "1 Ga at 2.62 Å, 2 Al at 2.86 Å and 6 La (2 at 3.14 and 4 at 3.26 Å)", "Al": "4 Ga at 2.86 Å and 8 La at 3.59 Å [cuboctahedron]"}, "lowest_mixture_of_other_formulas": [{"formula": "LaGaAl", "space_group": "P-6m2", "share_of_atoms": 0.6, "formation_energy_eV_per_atom": -0.691, "structure_is_by_analogy": true}, {"formula": "LaGa", "space_group": "Cmcm", "share_of_atoms": 0.4, "formation_energy_eV_per_atom": -0.69, "structure_is_from": "the Materials Project"}], "energy_above_that_mixture_meV_per_atom": 76}, "structure": {"cell": {"a": 7.273, "c": 4.764}, "sites": [["La", "4g", 0.1743, 0.6743, 0], ["Ga", "4h", 0.3728, 0.8728, 0.5], ["Al", "2b", 0, 0, 0.5]], "relaxed_in": "r²SCAN", "before_relaxation": {"source": "a calculated one from the Alexandria database", "space_group": "P4/mbm", "cell": {"a": 7.282, "c": 4.766}, "sites": [["La", "4g", 0.1741, 0.6741, 0], ["Ga", "4h", 0.372, 0.872, 0.5], ["Al", "2b", 0, 0, 0.5]]}}, "notes_on_the_results": {"notes": ["Another structure of this formula, one from Alexandria in space group C2/m, lies 49 meV per atom below the crystal. That structure has a formation energy of −0.664 eV per atom and 25.2 Å³ per atom, and is listed with 10 atoms in its primitive cell. On its own mesh of k-points, that structure's gap is zero in r²SCAN.", "No lower state came from starting with parallel or opposed spins."]}, "run_times": {"relaxation_and_ground_state": ["The learned potential PET-MAD, first guess at the structure, which DFT may not use (10 atoms): 12 s on 4 vCPUs (AMD EPYC).", "r²SCAN single point, 10 runs (10 atoms): from 14 s (128 k-points, light settings) to 46 s (128 k-points, spin-polarised, light settings) on 4 vCPUs (Intel Xeon), summing to 4.2 min.", "r²SCAN single point, 6 runs (20 atoms, 64 k-points, spin-polarised, light settings): 8 to 18 s each on 16 vCPUs, summing to 83 s.", "r²SCAN relaxation (10 atoms, 144 k-points, 5 steps): 15 s on 4 vCPUs (Intel Xeon).", "r²SCAN single point with band energies (10 atoms, 180 k-points, bands at 106 k-points): 13 s on 16 vCPUs (Intel Xeon).", "Together these used 44 vCPU-minutes."]}}